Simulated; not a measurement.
{"series": "Ions by the loss of CF3 from fluoroalkyl iodides, in the gas", "what_changes": "the fluoroalkyl group", "about": "These values are gathered from the members' own records, and the series may have further members that aren't given here. A pair of members is compared in the methods that have both. The methods disagree on it if two put it in opposite orders, each by more than any stated margin, and it's otherwise too close to tell if one is within that margin. Signs are counted likewise. A percentage is null where the mean size is within the margin. Agreement between methods doesn't show that they're right.", "quantities": [{"quantity": "the threshold at 0 K of dissociative attachment, with the electron on what is lost, in eV", "methods_and_checks": ["A threshold is the least energy that an electron has to bring for the parts at rest, with no barrier or resonance calculated, and a negative one means that the step gives out energy. Single points in PySCF, in a triple-zeta basis with diffuse functions (quadruple zeta for CCSD(T)), on ωB97X-D3(BJ) structures, with a shared spin–orbit shift and, unless the value is vertical, zero-point energy. A member may never have been made. Each ion has the lowest form that any start reached. Other isomers weren't searched for, and may lie lower. Thresholds of attachment aren't checked against measurements."], "members": [{"member": "e⁻ + C2F5I → CF2I + CF3⁻", "ωB97M-V": 2.1, "PBE0-D3(BJ)": 2.12, "r²SCAN-D4": 1.99, "B2GP-PLYP-D3(BJ)": 2.08, "CCSD(T)": 2.14}, {"member": "e⁻ + n-C3F7I → CF2ICF2 + CF3⁻", "ωB97M-V": 2.08, "PBE0-D3(BJ)": 2.06, "r²SCAN-D4": 1.95, "B2GP-PLYP-D3(BJ)": 2.06}, {"member": "e⁻ + i-C3F7I → CF3CFI + CF3⁻", "ωB97M-V": 1.98, "PBE0-D3(BJ)": 1.97, "r²SCAN-D4": 1.86, "B2GP-PLYP-D3(BJ)": 1.97}], "agreement": {"margin": 0.05, "all methods": {"on_each_member's_sign": {"agree": 3, "disagree": 0}, "on_each_pair's_order": {"agree": 2, "disagree": 0, "too_close_to_tell": 1}}, "PBE0-D3(BJ) against ωB97M-V": {"on_each_member's_sign": {"agree": 3, "disagree": 0}, "on_each_pair's_order": {"agree": 2, "disagree": 0, "too_close_to_tell": 1}, "mean_difference": -0.00333, "mean_absolute_difference_as_percent_of_the_mean_size": 0.8, "mean_absolute_difference_in_changes_between_members_as_percent_of_their_mean_size": 33.3}, "r²SCAN-D4 against ωB97M-V": {"on_each_member's_sign": {"agree": 3, "disagree": 0}, "on_each_pair's_order": {"agree": 2, "disagree": 0, "too_close_to_tell": 1}, "mean_difference": -0.12, "mean_absolute_difference_as_percent_of_the_mean_size": 5.8, "mean_absolute_difference_in_changes_between_members_as_percent_of_their_mean_size": 16.7}, "B2GP-PLYP-D3(BJ) against ωB97M-V": {"on_each_member's_sign": {"agree": 3, "disagree": 0}, "on_each_pair's_order": {"agree": 2, "disagree": 0, "too_close_to_tell": 1}, "mean_difference": -0.0167, "mean_absolute_difference_as_percent_of_the_mean_size": 0.8, "mean_absolute_difference_in_changes_between_members_as_percent_of_their_mean_size": 8.3}}}, {"quantity": "the threshold at 0 K of dissociative ionisation, in eV", "methods_and_checks": ["A threshold is the least energy that an electron has to bring for the parts at rest, with no barrier or resonance calculated, and a negative one means that the step gives out energy. Single points in PySCF, in a triple-zeta basis with diffuse functions (quadruple zeta for CCSD(T)), on ωB97X-D3(BJ) structures, with a shared spin–orbit shift and, unless the value is vertical, zero-point energy. A member may never have been made. Each ion has the lowest form that any start reached. Other isomers weren't searched for, and may lie lower. The check that follows covers only the members that are marked as within it. On 16 measured thresholds of dissociative ionisation (of halomethanes, three hydrides and three carbonyls), ωB97M-V is off by a mean of 0.25 eV (2.1%), which passes the limit of 3% that was set beforehand, as do its trends."], "members": [{"member": "e⁻ + C2F5I → CF2I⁺ + CF3 + 2 e⁻", "note": "It's within the check.", "ωB97M-V": 11.95, "PBE0-D3(BJ)": 11.76, "r²SCAN-D4": 11.67, "B2GP-PLYP-D3(BJ)": 11.82, "CCSD(T)": 11.98}, {"member": "e⁻ + n-C3F7I → CF2ICF2⁺ + CF3 + 2 e⁻", "note": "It's within the check.", "ωB97M-V": 12.37, "PBE0-D3(BJ)": 12.02, "r²SCAN-D4": 11.91, "B2GP-PLYP-D3(BJ)": 12.24}, {"member": "e⁻ + i-C3F7I → CF3CFI⁺ + CF3 + 2 e⁻", "note": "It's within the check.", "ωB97M-V": 12.38, "PBE0-D3(BJ)": 12.1, "r²SCAN-D4": 11.98, "B2GP-PLYP-D3(BJ)": 12.18}], "agreement": {"margin": 0.05, "all methods": {"on_each_member's_sign": {"agree": 3, "disagree": 0}, "on_each_pair's_order": {"agree": 2, "disagree": 1}}, "PBE0-D3(BJ) against ωB97M-V": {"on_each_member's_sign": {"agree": 3, "disagree": 0}, "on_each_pair's_order": {"agree": 2, "disagree": 0, "too_close_to_tell": 1}, "mean_difference": -0.273, "mean_absolute_difference_as_percent_of_the_mean_size": 2.2, "mean_absolute_difference_in_changes_between_members_as_percent_of_their_mean_size": 37.2}, "r²SCAN-D4 against ωB97M-V": {"on_each_member's_sign": {"agree": 3, "disagree": 0}, "on_each_pair's_order": {"agree": 2, "disagree": 0, "too_close_to_tell": 1}, "mean_difference": -0.38, "mean_absolute_difference_as_percent_of_the_mean_size": 3.1, "mean_absolute_difference_in_changes_between_members_as_percent_of_their_mean_size": 41.9}, "B2GP-PLYP-D3(BJ) against ωB97M-V": {"on_each_member's_sign": {"agree": 3, "disagree": 0}, "on_each_pair's_order": {"agree": 2, "disagree": 0, "too_close_to_tell": 1}, "mean_difference": -0.153, "mean_absolute_difference_as_percent_of_the_mean_size": 1.3, "mean_absolute_difference_in_changes_between_members_as_percent_of_their_mean_size": 16.3}}}, {"quantity": "the threshold at 0 K of dissociative attachment, with the electron on what remains, in eV", "methods_and_checks": ["A threshold is the least energy that an electron has to bring for the parts at rest, with no barrier or resonance calculated, and a negative one means that the step gives out energy. Single points in PySCF, in a triple-zeta basis with diffuse functions (quadruple zeta for CCSD(T)), on ωB97X-D3(BJ) structures, with a shared spin–orbit shift and, unless the value is vertical, zero-point energy. A member may never have been made. Each ion has the lowest form that any start reached. Other isomers weren't searched for, and may lie lower. Thresholds of attachment aren't checked against measurements."], "members": [{"member": "e⁻ + C2F5I → CF2I⁻ + CF3", "ωB97M-V": 1.38, "PBE0-D3(BJ)": 1.36, "r²SCAN-D4": 1.19, "B2GP-PLYP-D3(BJ)": 1.36, "CCSD(T)": 1.41}, {"member": "e⁻ + n-C3F7I → CF2ICF2⁻ (as loosely held pieces) + CF3", "note": "CF2ICF2⁻ has 1 stretched or broken C–I bond (3.68 Å). Without the long bond, its pieces are C2F4 (Hirshfeld charge -0.13) and I (Hirshfeld charge -0.87). So this value isn't comparable with an intact ion's.", "ωB97M-V": 0.75, "PBE0-D3(BJ)": 0.6, "r²SCAN-D4": 0.61, "B2GP-PLYP-D3(BJ)": 0.66}, {"member": "e⁻ + i-C3F7I → CF3CFI⁻ + CF3", "ωB97M-V": 1.54, "PBE0-D3(BJ)": 1.41, "r²SCAN-D4": 1.29, "B2GP-PLYP-D3(BJ)": 1.45}], "agreement": {"margin": 0.05, "all methods": {"on_each_member's_sign": {"agree": 3, "disagree": 0}, "on_each_pair's_order": {"agree": 2, "disagree": 0, "too_close_to_tell": 1}}, "PBE0-D3(BJ) against ωB97M-V": {"on_each_member's_sign": {"agree": 3, "disagree": 0}, "on_each_pair's_order": {"agree": 2, "disagree": 0, "too_close_to_tell": 1}, "mean_difference": -0.1, "mean_absolute_difference_as_percent_of_the_mean_size": 8.2, "mean_absolute_difference_in_changes_between_members_as_percent_of_their_mean_size": 16.5}, "r²SCAN-D4 against ωB97M-V": {"on_each_member's_sign": {"agree": 3, "disagree": 0}, "on_each_pair's_order": {"agree": 3, "disagree": 0}, "mean_difference": -0.193, "mean_absolute_difference_as_percent_of_the_mean_size": 15.8, "mean_absolute_difference_in_changes_between_members_as_percent_of_their_mean_size": 13.9}, "B2GP-PLYP-D3(BJ) against ωB97M-V": {"on_each_member's_sign": {"agree": 3, "disagree": 0}, "on_each_pair's_order": {"agree": 3, "disagree": 0}, "mean_difference": -0.0667, "mean_absolute_difference_as_percent_of_the_mean_size": 5.4, "mean_absolute_difference_in_changes_between_members_as_percent_of_their_mean_size": 8.9}}}]}